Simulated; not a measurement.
{"material": "amorphous SiO₂/largely crystalline HfO₂ with an oxide layer of 50% Pa and 50% Ta, at 3.6×10¹⁴ cations/cm²", "family": "thinner and thicker dipole layers between amorphous silica and largely crystalline hafnia", "design": {"dopant": "Ta", "codopant": "Pa", "share": 50, "cations": 4}, "added_cations_1e14_per_cm2": {"Pa": 1.81, "Ta": 1.81}, "method": "Learned potentials made this structure. NEP89 quenched the two films, and PET-MAD relaxed them, and then, with every mass set to 25 u, melted the middle of the stack at 5000 K, held it at 3200 K for 4.5 ps, cooled it to 1400 K in 9 ps and then to 100 K, and relaxed it. r²SCAN at 500 eV (PAW, Γ point, dipole correction) then relaxed it for up to 12 steps, towards 0.12 eV/Å. Atoms tagged 0 stayed where the potentials put them, and those tagged 2 moved as one body. The undoped stacks' and crystalline oxides' values were calculated beforehand in the DFT code, with the same PAW files. A threshold shift is the vacuum step of a blank, which is the same stack with a layer of HfO₂, less this stack's. The blank's layer has as many cations as this one. What HSE06 adds to the blank is taken from a blank with eight. No cell was tested for whether bonds still join the silica to the hafnia.", "check_against_measurements": "At this dose the method failed its check. With La, Al and Y, mean shifts from the blank were 0.165 V off, where predicting no shift gives 0.166, though the three came out in the measured order. From the stack with no layer, which wasn't the check's zero, they were 0.05 V off. The measured values were interpolated or scaled from other doses, and the other elements and quantities are unchecked at this one. No measured shift was compared for Pa. Measured with Ta alone, in other stacks: about +0.1 V from a cap of unknown dose (Sato et al., VLSI Symposium 2008).", "limits": "There is no silicon channel, gate metal or fixed charge, and the layer was put at the interface by hand. The potentials have no explicit long-range electrostatics. PET-MAD's energies favour large dipoles more than r²SCAN's do, so it probably exaggerates differences between layers. The slab's free faces can set its gap. The melt's height is fixed by an assumed volume for each oxide, which the added thickness mostly repeats.", "note": "This is one small glass. Its step scatters from glass to glass by 0.6 to 1.2 V, depending on the layer, so only the mean of many is a prediction. A state's shares are as the DFT code divides it among the atoms, and another division would give other shares.", "zero_of_the_shifts": "The blank only adds HfO₂ to HfO₂, which should shift nothing, yet its vacuum step lies 0.21 ± 0.05 V from that of the stack with no layer, for an unknown cause. So the zero of these shifts is unsure by about that much, and those from the blank were mostly more negative than the measured ones.", "threshold_shift_of_all_cells_V": {"mean": -0.216, "standard_error": 0.064, "cells": 125, "mean_from_the_stack_with_no_layer": -0.003}, "r2SCAN": {"vacuum_step_hafnia_less_silica_eV": -1.427, "slab_gap_eV": 2.75, "highest_filled_state_shares": {"Si": 0.05, "O": 0.95, "Hf": 0.0, "Ta": 0.0, "Pa": 0.0}, "lowest_empty_state_shares": {"Si": 0.0, "O": 0.11, "Hf": 0.01, "Ta": 0.0, "Pa": 0.88}, "threshold_shift_V": 0.093, "largest_force_left_eV_per_angstrom": 0.164, "dopants": {"Pa": {"effective_coordination_number": 5.87, "oxygen_bond_angstrom": 2.203, "share_of_its_oxygens_on_Si": 0.21, "share_of_its_oxygens_on_Hf": 0.71}, "Ta": {"effective_coordination_number": 4.74, "oxygen_bond_angstrom": 1.908, "share_of_its_oxygens_on_Si": 0.4, "share_of_its_oxygens_on_Hf": 0.4}}, "Si_O_Si_bridges": 43, "oxygens_on_one_Si": 10, "O_O_bonds": 0}, "structure_from_the_learned_potentials": {"cell_angstrom": [10.5, 10.5, 28.0], "elements": "Si O O Si Si O O O O Si O O O Si O Si O Si O O O O Si O Si Si Si Si O O Si O O O Si Si Si Si O O O O Si O O O Si O O O O O O O O Si O O O O O O O O O Si O Si O Si O Si O O O Hf O O Hf O Hf Hf Hf O O Hf Hf O Hf O O O Hf O Hf O O O O O Hf Hf O O Hf O Hf O O O O O O Hf Hf O O Hf O O O O O Hf O Hf O O O Hf O Hf O O O Hf Hf O O Hf O O O O O O O Ta Ta O Pa O O O O Pa O O", "tags": "01111010111010101101110001110011001101001000010100111111110111100010000121221121212121122221121111212221221111211112212212112222221221121211212111111111111111", "positions_angstrom": [[6.169, 8.598, 8.466], [4.204, 10.229, 12.187], [9.702, 3.086, 9.908], [9.698, 9.95, 11.026], [8.137, 3.965, 13.922], [3.147, 6.063, 6.706], [3.944, 5.831, 10.319], [7.966, 6.501, 5.963], [4.644, 8.054, 9.143], [7.849, 9.458, 13.623], [9.978, 1.98, 12.267], [3.481, 0.656, 8.126], [6.7, 3.363, 14.488], [1.668, 5.991, 7.397], [4.946, 2.737, 16.766], [1.436, 3.488, 6.097], [10.315, 0.451, 14.282], [0.788, 9.943, 13.412], [7.749, 8.847, 8.657], [3.379, 4.987, 12.775], [4.99, 1.265, 10.127], [2.928, 8.132, 10.979], [9.06, 3.06, 6.443], [9.16, 4.525, 7.088], [2.323, 1.757, 8.314], [9.813, 3.421, 11.522], [3.448, 0.844, 13.066], [3.344, 7.199, 9.685], [2.502, 4.258, 5.084], [5.231, 5.897, 5.306], [8.668, 7.728, 9.457], [8.454, 4.012, 12.298], [0.892, 1.212, 8.836], [1.892, 6.64, 8.876], [6.703, 7.22, 11.881], [10.317, 2.001, 13.855], [6.396, 6.218, 6.45], [4.1, 8.652, 11.994], [6.425, 4.864, 7.388], [9.197, 1.808, 7.476], [7.381, 7.878, 13.23], [5.918, 7.503, 7.306], [6.14, 3.351, 6.811], [2.119, 2.193, 6.762], [5.834, 2.175, 7.88], [2.943, 2.79, 9.433], [3.899, 4.96, 5.734], [5.596, 8.307, 11.464], [10.445, 3.09, 5.503], [4.702, 3.563, 6.062], [2.38, 8.646, 15.848], [3.057, 1.961, 11.94], [0.604, 4.289, 11.992], [0.616, 10.115, 11.8], [5.901, 5.833, 12.184], [3.961, 2.41, 10.663], [4.908, 3.624, 11.138], [9.231, 0.54, 9.908], [7.493, 2.953, 5.928], [9.204, 2.902, 14.606], [7.716, 7.019, 10.604], [9.823, 8.528, 10.224], [8.592, 9.062, 15.059], [9.209, 6.753, 8.294], [0.376, 6.528, 6.476], [5.028, 0.92, 8.545], [8.618, 9.814, 12.23], [9.854, 1.72, 8.959], [5.696, 10.062, 8.045], [9.309, 6.097, 6.846], [1.32, 4.409, 7.457], [4.542, 5.11, 11.631], [7.368, 10.038, 21.098], [4.145, 8.174, 17.462], [2.115, 2.302, 22.864], [5.619, 3.673, 21.388], [7.678, 5.994, 17.094], [10.333, 8.364, 16.996], [3.87, 6.257, 22.491], [1.902, 8.703, 19.128], [2.118, 3.672, 21.39], [5.574, 9.773, 17.68], [9.118, 8.924, 21.391], [8.973, 0.884, 18.794], [5.621, 5.112, 22.914], [7.243, 2.059, 18.765], [0.278, 7.318, 18.741], [7.367, 7.512, 20.907], [0.37, 6.259, 22.491], [0.366, 7.511, 20.906], [9.118, 7.553, 22.864], [5.661, 8.558, 19.352], [2.089, 9.867, 17.506], [5.62, 10.362, 22.914], [1.882, 4.672, 17.388], [0.369, 0.398, 17.236], [9.164, 6.092, 19.149], [9.079, 3.364, 19.317], [2.115, 7.552, 22.866], [4.354, 1.512, 14.199], [2.118, 8.923, 21.392], [7.37, 6.258, 22.49], [3.863, 7.511, 20.908], [3.826, 0.396, 17.339], [0.368, 1.009, 22.488], [0.368, 10.036, 21.1], [0.36, 1.88, 18.766], [5.807, 6.035, 18.866], [6.974, 0.266, 13.952], [1.972, 6.171, 18.847], [0.364, 2.26, 20.904], [5.64, 0.792, 19.085], [7.075, 0.717, 16.915], [9.133, 4.613, 17.73], [7.417, 7.252, 18.82], [9.118, 10.362, 22.914], [3.862, 2.26, 20.905], [6.039, 1.539, 15.166], [0.37, 4.788, 21.101], [2.119, 10.361, 22.915], [2.277, 3.394, 19.02], [5.616, 2.303, 22.86], [5.053, 6.425, 15.594], [3.971, 6.873, 18.915], [2.121, 5.11, 22.916], [3.869, 1.009, 22.489], [9.116, 2.303, 22.86], [3.869, 4.787, 21.101], [5.616, 7.553, 22.862], [9.119, 3.674, 21.388], [3.856, 5.204, 17.638], [7.369, 1.01, 22.487], [3.868, 10.036, 21.101], [7.549, 3.412, 17.242], [5.25, 9.509, 15.564], [5.618, 8.924, 21.39], [3.958, 2.006, 18.722], [7.364, 2.263, 20.904], [5.6, 3.341, 19.249], [8.968, 9.899, 17.38], [9.12, 5.112, 22.914], [9.152, 8.73, 19.208], [7.369, 4.789, 21.098], [1.266, 2.688, 14.077], [2.251, 0.016, 13.764], [0.576, 5.865, 14.123], [0.173, 5.868, 17.004], [1.771, 4.485, 13.65], [4.111, 8.078, 15.334], [2.123, 0.918, 19.019], [5.78, 4.758, 16.809], [8.408, 5.431, 14.572], [3.875, 7.958, 13.447], [0.421, 8.443, 13.85], [7.319, 8.668, 17.403], [9.731, 7.144, 15.039], [0.27, 3.324, 17.348], [2.401, 4.597, 15.45]]}, "structure_after_r2SCAN": {"cell_angstrom": [10.5, 10.5, 28.0], "elements": "Si O O Si Si O O O O Si O O O Si O Si O Si O O O O Si O Si Si Si Si O O Si O O O Si Si Si Si O O O O Si O O O Si O O O O O O O O Si O O O O O O O O O Si O Si O Si O Si O O O Hf O O Hf O Hf Hf Hf O O Hf Hf O Hf O O O Hf O Hf O O O O O Hf Hf O O Hf O Hf O O O O O O Hf Hf O O Hf O O O O O Hf O Hf O O O Hf O Hf O O O Hf Hf O O Hf O O O O O O O Ta Ta O Pa O O O O Pa O O", "tags": "01111010111010101101110001110011001101001000010100111111110111100010000121221121212121122221121111212221221111211112212212112222221221121211212111111111111111", "positions_angstrom": [[6.169, 8.598, 8.466], [4.261, 10.14, 12.133], [9.678, 3.121, 9.82], [9.75, 9.964, 10.934], [8.203, 4.045, 13.833], [3.147, 6.063, 6.706], [3.972, 5.853, 10.303], [7.966, 6.501, 5.963], [4.634, 8.052, 9.095], [7.97, 9.36, 13.561], [9.835, 1.975, 12.149], [3.481, 0.656, 8.126], [6.717, 3.501, 14.298], [1.668, 5.991, 7.397], [4.806, 2.4, 16.559], [1.436, 3.488, 6.097], [10.337, 0.381, 14.101], [0.875, 9.984, 13.198], [7.749, 8.847, 8.657], [3.56, 4.824, 12.701], [5.004, 1.214, 10.13], [2.9, 8.184, 10.852], [9.06, 3.06, 6.443], [9.16, 4.525, 7.088], [2.323, 1.757, 8.314], [9.809, 3.427, 11.42], [3.585, 0.772, 13.038], [3.343, 7.196, 9.629], [2.502, 4.258, 5.084], [5.231, 5.897, 5.306], [8.704, 7.753, 9.432], [8.538, 4.138, 12.216], [0.892, 1.212, 8.836], [1.892, 6.64, 8.876], [6.753, 7.2, 11.818], [10.241, 1.933, 13.715], [6.396, 6.218, 6.45], [4.115, 8.585, 11.86], [6.425, 4.864, 7.388], [9.197, 1.808, 7.476], [7.392, 7.85, 13.166], [5.918, 7.503, 7.306], [6.14, 3.351, 6.811], [2.119, 2.193, 6.762], [5.834, 2.175, 7.88], [2.953, 2.772, 9.447], [3.899, 4.96, 5.734], [5.622, 8.242, 11.354], [10.445, 3.09, 5.503], [4.702, 3.563, 6.062], [2.012, 8.045, 15.548], [3.179, 1.965, 11.977], [0.698, 4.165, 11.83], [0.699, 10.271, 11.61], [6.004, 5.786, 12.099], [4.015, 2.393, 10.639], [5.015, 3.606, 10.974], [9.191, 0.549, 9.866], [7.493, 2.953, 5.928], [9.106, 2.791, 14.497], [7.806, 7.02, 10.586], [9.903, 8.558, 10.122], [8.782, 8.929, 14.949], [9.209, 6.753, 8.294], [0.376, 6.528, 6.476], [5.028, 0.92, 8.545], [8.706, 9.741, 12.153], [9.854, 1.72, 8.959], [5.696, 10.062, 8.045], [9.309, 6.097, 6.846], [1.32, 4.409, 7.457], [4.661, 5.071, 11.527], [7.184, 9.664, 20.801], [3.818, 7.919, 17.184], [1.93, 1.928, 22.566], [5.434, 3.3, 21.091], [7.361, 5.538, 16.914], [10.31, 8.079, 16.863], [3.686, 5.883, 22.194], [1.804, 8.277, 18.89], [1.934, 3.298, 21.093], [5.402, 9.422, 17.332], [8.933, 8.55, 21.094], [8.83, 0.541, 18.536], [5.436, 4.738, 22.617], [7.099, 1.693, 18.474], [0.079, 6.912, 18.529], [7.182, 7.138, 20.609], [0.186, 5.885, 22.194], [0.181, 7.137, 20.609], [8.934, 7.179, 22.567], [5.464, 8.236, 19.026], [1.932, 9.45, 17.259], [5.436, 9.988, 22.616], [1.681, 4.315, 17.155], [0.231, 0.052, 16.971], [8.968, 5.711, 18.804], [8.854, 3.052, 18.969], [1.931, 7.178, 22.569], [4.587, 1.383, 14.111], [1.933, 8.549, 21.095], [7.186, 5.884, 22.193], [3.678, 7.137, 20.61], [3.623, 0.031, 17.011], [0.184, 0.635, 22.191], [0.184, 9.662, 20.803], [0.226, 1.514, 18.466], [5.532, 5.754, 18.616], [7.12, 0.178, 13.93], [1.739, 5.755, 18.668], [0.18, 1.886, 20.607], [5.455, 0.446, 18.765], [6.961, 0.36, 16.69], [8.935, 4.244, 17.333], [7.214, 6.904, 18.53], [8.934, 9.988, 22.617], [3.677, 1.886, 20.608], [6.286, 1.581, 15.045], [0.186, 4.414, 20.804], [1.934, 9.987, 22.618], [2.068, 2.969, 18.724], [5.431, 1.93, 22.562], [4.819, 6.051, 15.388], [3.679, 6.598, 18.646], [1.937, 4.736, 22.618], [3.684, 0.636, 22.192], [8.931, 1.93, 22.563], [3.684, 4.413, 20.803], [5.432, 7.179, 22.565], [8.934, 3.3, 21.091], [3.612, 4.87, 17.485], [7.185, 0.636, 22.19], [3.683, 9.662, 20.804], [7.382, 2.936, 16.831], [5.086, 9.011, 15.288], [5.433, 8.55, 21.092], [3.786, 1.595, 18.414], [7.179, 1.889, 20.606], [5.463, 3.028, 18.932], [8.817, 9.557, 17.126], [8.935, 4.738, 22.617], [8.95, 8.342, 18.943], [7.185, 4.415, 20.801], [1.198, 2.572, 13.91], [2.328, -0.018, 13.707], [0.973, 5.891, 13.761], [0.042, 5.554, 16.729], [1.9, 4.294, 13.411], [3.893, 7.641, 15.08], [1.969, 0.49, 18.75], [5.513, 4.428, 16.734], [8.76, 5.402, 14.54], [3.801, 7.72, 13.194], [0.477, 8.446, 13.431], [7.164, 8.309, 17.105], [10.252, 7.101, 14.852], [0.096, 2.965, 17.044], [2.343, 4.346, 15.276]]}, "run_times": ["melt and quench of 2 cells with the learned potential PET-MAD, 64 runs (158 atoms): 1,996 to 6,061 s each on 4 vCPUs (AMD EPYC, Intel Xeon).", "r²SCAN relaxation, 128 runs (158 atoms): 222 to 3,724 s each on 16 vCPUs (AMD EPYC, Intel Xeon).", "HSE06 single point, 4 runs (158 atoms): 370 to 707 s each on 16 vCPUs (AMD EPYC, Intel Xeon)."]}